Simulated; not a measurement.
{"formula": "CaMg6Al", "space_group": "Amm2", "property": "electric field gradients and quadrupole couplings", "method": {"name": "r²SCAN", "program": "dft", "known_error": "In our tests on 74 crystals, 83 quadrupole couplings of various elements lay typically 10% from the measured ones, and within 25% four times in five, though small ones can be far off."}, "notes": ["The gradients are for atoms at rest. Vzz is the tensor's principal value of largest size. A coupling is the size of eQVzz/h, for the isotope's tabulated quadrupole moment Q (Stone, IAEA, INDC(NDS)-0833, 2021). A site's number counts its element's sites in the structure's order."], "caution": "Some of these results are doubtful; see the notes after them.", "values": {"sites": {"Ca": {"Vzz_1e21_V_per_m2": -0.35, "asymmetry": 0.37, "isotope": "43Ca", "quadrupole_coupling_size_MHz": 0.347, "highest_NQR_line_MHz": 0.073}, "Mg1": {"Vzz_1e21_V_per_m2": 0.5, "asymmetry": 0.23, "isotope": "25Mg", "quadrupole_coupling_size_MHz": 2.42, "highest_NQR_line_MHz": 0.719}, "Mg2": {"Vzz_1e21_V_per_m2": 0.82, "asymmetry": 0.62, "isotope": "25Mg", "quadrupole_coupling_size_MHz": 3.93, "highest_NQR_line_MHz": 1.11}, "Mg3": {"Vzz_1e21_V_per_m2": 0.65, "asymmetry": 0.47, "isotope": "25Mg", "quadrupole_coupling_size_MHz": 3.15, "highest_NQR_line_MHz": 0.908}, "Mg4": {"Vzz_1e21_V_per_m2": 0.42, "asymmetry": 0.87, "isotope": "25Mg", "quadrupole_coupling_size_MHz": 2.0, "highest_NQR_line_MHz": 0.542}, "Al": {"Vzz_1e21_V_per_m2": -2.13, "asymmetry": 0.43, "Vzz_axis": "along a", "isotope": "27Al", "quadrupole_coupling_size_MHz": 7.56, "highest_NQR_line_MHz": 2.19}}}, "structure": {"cell": {"a": 4.844, "b": 7.694, "c": 10.221}, "sites": [["Ca", "2a", 0, 0, 0], ["Mg", "2a", 0, 0, 0.5649], ["Mg", "2b", 0.5, 0, 0.7578], ["Mg", "4d", 0, 0.2007, 0.2774], ["Mg", "4e", 0.5, 0.2082, 0.4844], ["Al", "2b", 0.5, 0, 0.2053]], "relaxed_in": "r²SCAN", "starting_structure": "a calculated one from the Alexandria database"}, "ground_state": {"method": "r²SCAN", "program": "dft", "energy_above_hull_meV_per_atom": 96, "magnetic_order": "none"}, "notes_on_the_results": {"notes": ["By Löwdin's projections, Al's p orbital along the axis of Vzz holds 1.21 electrons, and the two across it 1.09 each on average. These counts move charge from anions to cations, so they compare only between sites with like neighbours, and to about 0.03 electron. In our tests an imbalance of under 0.2 electron followed the gradient poorly.", "At Ca, Mg1, Mg2, Mg3 and Mg4, a coarser mesh of k-points may change the gradient by up to a quarter, or by 0.04 × 10²¹ V/m² where it is small.", "Where the asymmetry is near 1, Vzz's sign and axis say little.", "The remaining notes are on the crystal's structure and ground state.", "The crystal's relaxation moved far from the starting structure."]}, "run_times": {"this_property": ["r²SCAN single point with electric field gradients, 2 runs (8 atoms): 13 s (1,100 k-points) and 20 s (2,112 k-points) on 16 vCPUs (Intel Xeon).", "r²SCAN single point (8 atoms, 480 k-points): 30 s on 4 vCPUs (Intel Xeon).", "Together these used 11 vCPU-minutes."]}}